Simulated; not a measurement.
{"series": "surface segregation, as the face changes (dopant: Sb; its sublattice: anion sites; crystal: GaN; cover: none)", "what_changes": "the face", "about": "These values are gathered from the members' own records, and the series may have further members that aren't given here. A pair of members is compared in the methods that have both. The methods disagree on it if two put it in opposite orders, each by more than any stated margin, and it's otherwise too close to tell if one is within that margin. Signs are counted likewise. A percentage is null where the mean size is within the margin. Agreement between methods doesn't show that they're right.", "quantities": [{"quantity": "the segregation energy from a deep layer to the lowest site in the outermost layer of the atoms that it replaces, with any cover left in place, in eV", "methods_and_checks": ["Plane-wave PAW DFT on slabs in the DFT code, with no zero-point terms. The structures were relaxed with r²SCAN+rVV10, and any other method is a single point on those. This sort of step missed our check against measurements. Against 6 measured segregation enthalpies on Si(001) and Ge(001), r²SCAN+rVV10 was off by 0.29 eV on average (53% of their mean size), and too low in 4. On the same structures the error was 0.30 eV (53%) in HSE06-D3(BJ), 0.26 eV (47%) in rev-vdW-DF2, 0.28 eV (51%) in RPBE. Of 9 differences over 0.3 eV between those cases, r²SCAN+rVV10 had the right sign in 8, and was off by 0.39 eV (72%) on average. The references are all one laboratory's, from growth that may not have reached equilibrium, and no compound was checked. RPBE has no dispersion term, so can put a state that dispersion binds, as it does a large adsorbed molecule, far too high. The methods' agreement is therefore also counted without it. "], "members": [{"member": "(000-1)-2×2 with metal adatoms", "r²SCAN+rVV10": -4.83, "HSE06-D3(BJ)": -4.66, "rev-vdW-DF2": -4.65, "RPBE": -4.84}, {"member": "(0001)-2×2 with metal adatoms", "note": "Its own record lists a doubt. The program warned of one of its states in HSE06-D3(BJ), rev-vdW-DF2 and RPBE.", "r²SCAN+rVV10": -3.44, "HSE06-D3(BJ)": -3.04, "rev-vdW-DF2": -3.36, "RPBE": -3.55}, {"member": "(10-10)", "note": "Its own record lists a doubt.", "r²SCAN+rVV10": -5.51, "HSE06-D3(BJ)": -5.22, "rev-vdW-DF2": -5.41, "RPBE": -5.58, "ωB97M-V": -5.47}, {"member": "(11-20)", "r²SCAN+rVV10": -6.03, "HSE06-D3(BJ)": -5.72, "rev-vdW-DF2": -5.89, "RPBE": -6.01, "ωB97M-V": -5.96}], "agreement": {"margin": 0.03, "all methods but RPBE": {"on_each_member's_sign": {"agree": 4, "disagree": 0}, "on_each_pair's_order": {"agree": 6, "disagree": 0}}, "all methods": {"on_each_member's_sign": {"agree": 4, "disagree": 0}, "on_each_pair's_order": {"agree": 6, "disagree": 0}}, "HSE06-D3(BJ) against r²SCAN+rVV10": {"on_each_member's_sign": {"agree": 4, "disagree": 0}, "on_each_pair's_order": {"agree": 6, "disagree": 0}, "mean_difference": 0.293, "mean_absolute_difference_as_percent_of_the_mean_size": 5.9, "mean_absolute_difference_in_changes_between_members_as_percent_of_their_mean_size": 8.4}, "rev-vdW-DF2 against r²SCAN+rVV10": {"on_each_member's_sign": {"agree": 4, "disagree": 0}, "on_each_pair's_order": {"agree": 6, "disagree": 0}, "mean_difference": 0.125, "mean_absolute_difference_as_percent_of_the_mean_size": 2.5, "mean_absolute_difference_in_changes_between_members_as_percent_of_their_mean_size": 4.0}, "ωB97M-V against r²SCAN+rVV10": {"on_each_member's_sign": {"agree": 2, "disagree": 0}, "on_each_pair's_order": {"agree": 1, "disagree": 0}, "mean_difference": 0.055, "mean_absolute_difference_as_percent_of_the_mean_size": 1.0, "mean_absolute_difference_in_changes_between_members_as_percent_of_their_mean_size": 5.8}, "RPBE against r²SCAN+rVV10": {"on_each_member's_sign": {"agree": 4, "disagree": 0}, "on_each_pair's_order": {"agree": 6, "disagree": 0}, "mean_difference": -0.0425, "mean_absolute_difference_as_percent_of_the_mean_size": 1.1, "mean_absolute_difference_in_changes_between_members_as_percent_of_their_mean_size": 5.3}}}, {"quantity": "the segregation energy from a deep layer to the lowest site in the second outermost layer of the atoms that it replaces, with any cover left in place, in eV", "methods_and_checks": ["Plane-wave PAW DFT on slabs in the DFT code, with no zero-point terms. The structures were relaxed with r²SCAN+rVV10, and any other method is a single point on those. This sort of step missed our check against measurements. Against 6 measured segregation enthalpies on Si(001) and Ge(001), r²SCAN+rVV10 was off by 0.29 eV on average (53% of their mean size), and too low in 4. On the same structures the error was 0.30 eV (53%) in HSE06-D3(BJ), 0.26 eV (47%) in rev-vdW-DF2, 0.28 eV (51%) in RPBE. Of 9 differences over 0.3 eV between those cases, r²SCAN+rVV10 had the right sign in 8, and was off by 0.39 eV (72%) on average. The references are all one laboratory's, from growth that may not have reached equilibrium, and no compound was checked. RPBE has no dispersion term, so can put a state that dispersion binds, as it does a large adsorbed molecule, far too high. The methods' agreement is therefore also counted without it. "], "members": [{"member": "(000-1)-2×2 with metal adatoms", "r²SCAN+rVV10": -2.4, "HSE06-D3(BJ)": -2.4, "rev-vdW-DF2": -2.43, "RPBE": -2.49}, {"member": "(0001)-2×2 with metal adatoms", "note": "Its own record lists a doubt.", "r²SCAN+rVV10": -0.83, "HSE06-D3(BJ)": -0.84, "rev-vdW-DF2": -0.78, "RPBE": -0.8}, {"member": "(10-10)", "note": "Its own record lists a doubt.", "r²SCAN+rVV10": -3.65, "HSE06-D3(BJ)": -3.22, "rev-vdW-DF2": -3.77, "RPBE": -4.09}, {"member": "(11-20)", "r²SCAN+rVV10": -1.3, "HSE06-D3(BJ)": -1.14, "rev-vdW-DF2": -1.3, "RPBE": -1.31, "ωB97M-V": -1.14}], "agreement": {"margin": 0.03, "all methods but RPBE": {"on_each_member's_sign": {"agree": 4, "disagree": 0}, "on_each_pair's_order": {"agree": 6, "disagree": 0}}, "all methods": {"on_each_member's_sign": {"agree": 4, "disagree": 0}, "on_each_pair's_order": {"agree": 6, "disagree": 0}}, "HSE06-D3(BJ) against r²SCAN+rVV10": {"on_each_member's_sign": {"agree": 4, "disagree": 0}, "on_each_pair's_order": {"agree": 6, "disagree": 0}, "mean_difference": 0.145, "mean_absolute_difference_as_percent_of_the_mean_size": 7.3, "mean_absolute_difference_in_changes_between_members_as_percent_of_their_mean_size": 15.5}, "rev-vdW-DF2 against r²SCAN+rVV10": {"on_each_member's_sign": {"agree": 4, "disagree": 0}, "on_each_pair's_order": {"agree": 6, "disagree": 0}, "mean_difference": -0.025, "mean_absolute_difference_as_percent_of_the_mean_size": 2.4, "mean_absolute_difference_in_changes_between_members_as_percent_of_their_mean_size": 5.6}, "RPBE against r²SCAN+rVV10": {"on_each_member's_sign": {"agree": 4, "disagree": 0}, "on_each_pair's_order": {"agree": 6, "disagree": 0}, "mean_difference": -0.128, "mean_absolute_difference_as_percent_of_the_mean_size": 7.0, "mean_absolute_difference_in_changes_between_members_as_percent_of_their_mean_size": 15.6}}}]}